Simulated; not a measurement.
{"formula": "MnFe2O4", "space_group": "Fd-3m", "property": "the elastic constants, and the bulk, shear and Young's moduli", "method": {"name": "small strains, starting from the crystal as relaxed in optB88-vdW", "program": "VASP 6.6.1", "run_in": "optB88-vdW", "as_run": ["VASP strained the relaxed crystal, in optB88-vdW."], "in_general": "The cell is strained slightly along each independent direction, its atoms are relaxed, and the elastic constants are read from the stresses, in the ground state's own method and magnetic order. The moduli are Hill's means for a dense polycrystal at 0 K. They say how a perfect crystal gives at first, and nothing of when it yields or breaks. Our DFT code, VASP or ABINIT gives the forces and stresses, and our own scripts fit the constants to them. Outside our DFT code they also relax the atoms, and they correct VASP's stress for its cutoff.", "caveats": ["The ground state's runs didn't search the filling of the open d or f shell, so a state of lower energy, perhaps with a gap, may have been missed.", "It is calculated as a normal spinel, with all the Mn on the tetrahedral sites. Real samples are partly inverted."]}, "notes": ["VASP strained the relaxed crystal, in optB88-vdW."], "values": {"bulk_modulus_in_GPa": 158, "shear_modulus_in_GPa": 50, "Young's_modulus_in_GPa": 137}, "structure": {"origin_choice": 2, "cell": {"a": 8.417}, "sites": [["Mn", "8a", 0.125, 0.125, 0.125], ["Fe", "16d", 0.5, 0.5, 0.5], ["O", "32e", 0.2551, 0.2551, 0.2551]], "relaxed_in": "optB88-vdW", "starting_structure": "a measured one from the Crystallography Open Database"}, "notes_on_the_results": {"notes": ["Elastic constants in GPa (atoms relaxed under strains of about 2%): C₁₁ = 202, C₁₂ = 135, C₄₄ = 66.3.", "A polycrystal, by Hill's mean: bulk modulus 158 GPa, shear modulus 50.5 GPa, Young's modulus 137 GPa, Poisson's ratio 0.36."]}, "run_times": {"this_calculation": ["The learned potential PET-OMat, finite-difference Hessian to precondition DFT's relaxation, 3 runs (14 atoms): 8 to 11 s each on 4 vCPUs (Intel Xeon), summing to 28 s.", "VASP, optB88-vdW relaxation in a fixed cell for the elastic constants, 3 runs (14 atoms, 10×10×10 k-mesh, spin-polarised): from 7.8 min (3 steps) to 94 min (7 steps) on 16 vCPUs, summing to 3.1 h.", "Together these used 50 vCPU-hours."]}}